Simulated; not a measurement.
{"formula": "CsCaUBr6", "space_group": "P-31c", "property": "electric field gradients and quadrupole couplings", "method": {"name": "r²SCAN+U (U = 1 eV on uranium)", "program": "dft", "known_error": "In our tests on 74 crystals, none a known magnet or with a U, 83 quadrupole couplings lay typically 10% from the measured ones, but small ones can be far off, and in four salts with nearly degenerate d orbitals Fe's Mössbauer splittings were mostly 1.6 to 3 times too large."}, "notes": ["The gradients are for atoms at rest. Vzz is the tensor's principal value of largest size. A coupling is the size of eQVzz/h, for the isotope's tabulated quadrupole moment Q (Stone, IAEA, INDC(NDS)-0833, 2021).", "Spin–orbit coupling is left out, which can move the gradients at and beside U. In our tests it moved some heavy elements' by next to nothing, and Bi's in Bi₂Se₃ by over half.", "The gradients are those of the magnetic state, whose order, uneven filling of the orbitals or slight distortion can give a site a gradient or an asymmetry that the structure's symmetry forbids. Where it makes a site's atoms differ, the largest is given. An NQR line leaves out the hyperfine field of that order, which would split it.", "The remaining notes are on the crystal's structure and ground state.", "The ground state's moments on uranium are the spins alone, without the orbital moments that spin–orbit coupling brings. The real moments on uranium, and their order, may be quite different, or they may vanish.", "In our tests on UO₂, CeO₂ and CeF₃, the gap in r²SCAN+U was about 1 to 3 eV too narrow (against the measured gaps in Chen and Kaltsoyannis, J. Phys. Chem. C 126, 11426, 2022; Lukens et al., Chemical Science, 2023; and Itoh et al., Journal of Luminescence, 2009).", "With spin–orbit coupling a gap in r²SCAN+U is usually too narrow, so it needn't be nearer the real one than the gap without.", "r²SCAN+U can choose the wrong magnetic order, or give one to a crystal that really has none."], "caution": "The crystal's structure or ground state is in some doubt; see the notes after the results.", "values": {"sites": {"Cs": {"Vzz_1e21_V_per_m2": -1.97, "asymmetry": 0.0, "isotope": "133Cs", "quadrupole_coupling_size_MHz": 0.164, "highest_NQR_line_MHz": 0.035}, "Ca": {"Vzz_1e21_V_per_m2": -0.111, "asymmetry": 0.0, "isotope": "43Ca", "quadrupole_coupling_size_MHz": 0.11, "highest_NQR_line_MHz": 0.023}, "U": {"Vzz_1e21_V_per_m2": null}, "Br": {"Vzz_1e21_V_per_m2": -6.79, "asymmetry": 0.48, "Vzz_axis": "at 87° to its shortest bond (to Ca)", "isotope": "79Br", "quadrupole_coupling_size_MHz": 50.7, "highest_NQR_line_MHz": 26.3}}}, "structure": {"cell": {"a": 7.603, "c": 15.798}, "sites": [["Cs", "2b", 0, 0, 0], ["Ca", "2c", "1/3", "2/3", 0.25], ["U", "2d", "2/3", "1/3", 0.25], ["Br", "12i", 0.0029, 0.3774, 0.1441]], "relaxed_in": "r²SCAN+U (U = 1 eV on uranium)", "starting_structure": "a calculated one from the Alexandria database"}, "ground_state": {"method": "r²SCAN+U", "program": "dft", "energy_above_hull_meV_per_atom": 22, "magnetic_order": "ferromagnetic", "kind_of_order_is_decided_in_this_method": false}, "notes_on_the_results": {"notes": ["In 10²¹ V/m², Vzz comes out as +0.04 (asymmetry 0.00) at U. That isn't given as a value, since the f shell may be partly filled, and this calculation can't be relied on for which of its orbitals are filled.", "By Löwdin's projections, Br's p orbital along the axis of Vzz holds 1.87 electrons, and the two across it 1.78 each on average. These counts move charge from anions to cations, so they compare only between sites with like neighbours, and to about 0.03 electron. In our tests an imbalance of under 0.2 electron followed the gradient poorly.", "The remaining notes are on the crystal's structure and ground state.", "The magnetic order is undecided, since the lowest states are too close to rank with confidence. The spins lie 7.6 Å or more apart and hardly couple, so they would be paramagnetic at all but the lowest temperatures.", "The electrons with a U may settle in several states, and this is the lowest that a search found in this cell."]}, "run_times": {"this_property": ["r²SCAN+U single point with electric field gradients (18 atoms, 75 k-points, spin-polarised): 27 s on 16 vCPUs (Intel Xeon).", "r²SCAN+U single point (18 atoms, 75 k-points, spin-polarised): 46 s on 16 vCPUs (Intel Xeon).", "Together these used 19 vCPU-minutes."]}}